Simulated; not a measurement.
{"series": "addition to dangling bonds, as the reaction changes (crystal: 4H-SiC; face: (000-1) with bilayer steps; cover of the other sites: H; at an atom of a step's edge and the lower terrace's nearest (bare Si and bare C))", "what_changes": "the reaction", "about": "These values are gathered from the members' own records, and the series may have further members that aren't given here. A pair of members is compared in the methods that have both. The methods disagree on it if two put it in opposite orders, each by more than any stated margin, and it's otherwise too close to tell if one is within that margin. Signs are counted likewise. A percentage is null where the mean size is within the margin. Agreement between methods doesn't show that they're right.", "quantities": [{"quantity": "the barrier from the lowest earlier minimum on the surface to the saddle, in eV"}, {"quantity": "the largest rise on the whole way from the reactants to the products, any desorption included, in eV"}, {"quantity": "the saddle's energy from the gas, in eV"}, {"quantity": "the reaction energy, in eV", "methods_and_checks": ["Plane-wave PAW DFT on slabs in the DFT code, with no zero-point terms. A learned potential proposed the structures, r²SCAN+rVV10 converged them, and any other method is a single point on those. This sort of step missed our check against measurements. Against the measured activation energy of acetylene's sticking on Si(001), with zero-point terms added and the lowest of our mechanisms, r²SCAN+rVV10 was 0.50 eV too low (311% of its size). On the same structures the error was 0.48 eV (302%) in HSE06-D3(BJ), 0.41 eV (255%) in rev-vdW-DF2, 0.01 eV (6%) in RPBE. An apparent activation energy of sticking is only a rough measure of the saddle's energy from the gas. RPBE has no dispersion term, so can put a state that dispersion binds, as it does a large adsorbed molecule, far too high. The methods' agreement is therefore also counted without it."], "members": [{"member": "C₂H₂(g) → C₂H₂*", "r²SCAN+rVV10": -4.76, "HSE06-D3(BJ)": -5.11, "rev-vdW-DF2": -4.7, "RPBE": -3.92}, {"member": "C₂H₄(g) → C₂H₄*", "r²SCAN+rVV10": -3.65, "HSE06-D3(BJ)": -4.01, "rev-vdW-DF2": -3.59, "RPBE": -2.66}, {"member": "N₂(g) → N₂*", "note": "Its own record lists a doubt.", "r²SCAN+rVV10": -0.66, "HSE06-D3(BJ)": -0.79, "rev-vdW-DF2": -0.82, "RPBE": -0.11}, {"member": "SiCl₂(g) → SiCl₂*", "note": "Its own record lists a doubt. Its barrier counts from a state that already has one of the new bonds, so its saddle is only the later part's.", "r²SCAN+rVV10": -4.09, "HSE06-D3(BJ)": -4.58, "rev-vdW-DF2": -3.87, "RPBE": -2.87}, {"member": "SiHCl(g) → SiHCl*", "r²SCAN+rVV10": -4.93, "HSE06-D3(BJ)": -5.35, "rev-vdW-DF2": -4.7, "RPBE": -3.94}, {"member": "SiH₂(g) → SiH₂*", "note": "Its own record lists a doubt.", "r²SCAN+rVV10": -5.33, "HSE06-D3(BJ)": -5.71, "rev-vdW-DF2": -5.14, "RPBE": -4.51}], "agreement": {"margin": 0.03, "all methods but RPBE": {"on_each_member's_sign": {"agree": 6, "disagree": 0}, "on_each_pair's_order": {"agree": 14, "disagree": 0, "too_close_to_tell": 1}}, "all methods": {"on_each_member's_sign": {"agree": 6, "disagree": 0}, "on_each_pair's_order": {"agree": 14, "disagree": 0, "too_close_to_tell": 1}}, "HSE06-D3(BJ) against r²SCAN+rVV10": {"on_each_member's_sign": {"agree": 6, "disagree": 0}, "on_each_pair's_order": {"agree": 15, "disagree": 0}, "mean_difference": -0.355, "mean_absolute_difference_as_percent_of_the_mean_size": 9.1, "mean_absolute_difference_in_changes_between_members_as_percent_of_their_mean_size": 7.3}, "rev-vdW-DF2 against r²SCAN+rVV10": {"on_each_member's_sign": {"agree": 6, "disagree": 0}, "on_each_pair's_order": {"agree": 14, "disagree": 0, "too_close_to_tell": 1}, "mean_difference": 0.1, "mean_absolute_difference_as_percent_of_the_mean_size": 3.9, "mean_absolute_difference_in_changes_between_members_as_percent_of_their_mean_size": 9.2}, "RPBE against r²SCAN+rVV10": {"on_each_member's_sign": {"agree": 6, "disagree": 0}, "on_each_pair's_order": {"agree": 14, "disagree": 0, "too_close_to_tell": 1}, "mean_difference": 0.902, "mean_absolute_difference_as_percent_of_the_mean_size": 23.1, "mean_absolute_difference_in_changes_between_members_as_percent_of_their_mean_size": 14.4}}}]}